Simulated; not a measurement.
{"molecule": "Cu(nacnac)(CO)", "what": "How carbonyl(N,N'-dimethyl-2,4-pentanediiminato)copper ionises, takes up an electron and breaks into ions, in the gas", "formula": "C8H13CuN2O", "ligands": {"nacnac": "N,N'-dimethyl-2,4-pentanediiminato", "CO": "carbonyl"}, "about": "Each species is calculated as one molecule in vacuum, in its lowest form found. Molecules are chosen to fill series, and some have never been made.", "series": ["The ions of Cu(CO)X, in the gas", "The ions of Cu(nacnac)L (L neutral), in the gas", "Ions by the loss of X from Cu(CO)X, in the gas", "Ions by the loss of nacnac from Cu(nacnac)L (L neutral), in the gas", "Ions by the loss of CO from Cu(CO)X, in the gas", "Ions by the loss of L from Cu(nacnac)L (L neutral), in the gas"], "method": {"program": "PySCF 2.15.1, with density fitting. Our own code converges most of its orbitals, by direct minimisation, moves the atoms, and does some of its sums in a faster order.", "structures": "Relaxed in ωB97X-D3(BJ) and def2-TZVP (def2-SVP on C and H past 12 atoms), with core potentials beyond Kr, and with diffuse s and p functions for an anion. Differences of its forces gave the harmonic vibrations. Hirshfeld's charges and spins rest on spherical, spin-restricted Hartree–Fock atoms in their ground configurations, with fractional fillings.", "search": "A neutral's shapes, conformers and spins were searched with the learned potential OrbMol-v2, and then with DFT. Each ion was relaxed in its likely spins, first in def2-SVP, from the neutral's structure, from forms that the potential proposed and, with up to 8 atoms, from stretched and bent ones. It's the lowest form that any start reached, even if its bonds changed. Other isomers weren't searched for, and may lie lower.", "energies": "Differences of single points on those structures, with all electrons and scalar relativity (X2C), in x2c-TZVPPall with diffuse s, p and d functions (on H, x2c-TZVPall with a diffuse s). Each electronic state is the lowest found in ωB97X-D3(BJ), and the other methods start from it. Open shells are unrestricted, and so is a singlet where that was found to lower it. The main method is ωB97M-V, whose VV10 term is added after convergence, and B2GP-PLYP is a double hybrid. Each species has the spin that is lowest in ωB97M-V, unless all three other functionals put another lower. PBE0, and r²SCAN more so, tend to spread a hole or an extra electron too widely, which makes such ions too stable. An anion counts only if it holds its electron, in ωB97M-V and at its own structure, since the energy of one that doesn't depends on the basis.", "shared_terms": "Every method's value includes the same spin–orbit shift, from two-component X2C with Boettger's screening, in a split-valence basis, with 30% exact and 70% non-collinear Slater exchange, whose spin part is scaled where a transition metal's spin would otherwise change. In tests that scaling itself lowered a state by up to 0.14 eV (2% of an ionisation energy), and which states had it isn't recorded. The shift can also miss much of a degenerate level's lowering, which matters most in small radicals of heavy metals. Adiabatic values and thresholds are for 0 K, with the same unscaled zero-point energies. Vertical ones have none. An affinity is positive where the anion lies below the neutral.", "neutrals_whose_search_was_refined_in_PBE0-D3(BJ)_in_dft": ["Cu(nacnac)(CO)", "nacnac", "Cu(nacnac)", "CO"]}, "checks_against_measurements": ["On 24 measured vertical ionisation energies of transition metals' compounds (d⁰ and d¹⁰ halides and oxides, metallocenes and two carbonyls), ωB97M-V is off by a mean of 0.22 eV (2.3%), which passes the limit of 5% that was set beforehand, as do its trends. It had no case like this one, so this counts as unchecked.", "On 23 measured adiabatic ionisation energies of transition metals' compounds (small oxides, carbonyls, Cp compounds and three monofluorides), ωB97M-V is off by a mean of 0.22 eV (2.9%), which passes the limit of 5% that was set beforehand, as do its trends. It had no case like this one, so this counts as unchecked.", "On 36 measured adiabatic electron affinities of transition metals' compounds (mostly oxides and carbonyls, with only two halides), ωB97M-V is off by a mean of 0.20 eV (9.8%), which passes the limit of 12% that was set beforehand, as do its trends. It had no case like this one, so this counts as unchecked.", "On 14 measured vertical detachment energies (two thirds of them of metal halides' closed-shell anions), ωB97M-V is off by a mean of 0.13 eV (2.7%), but that is too few to judge. It gave no value for 1 more. Its mean signed error is -2.0%, and its largest is 0.22 eV. Its differences between related molecules are 17% off, and 5 of the 5 that are clearly not zero have the right sign. The other methods' mean errors are PBE0-D3(BJ) 11.1% on 14, r²SCAN-D4 15.0% on 14, B2GP-PLYP-D3(BJ) 5.4% on 14, CCSD(T) 1.2% on 14.", "On 16 measured thresholds of dissociative ionisation (of halomethanes, three hydrides and three carbonyls), ωB97M-V is off by a mean of 0.25 eV (2.1%), which passes the limit of 3% that was set beforehand, as do its trends. It had no case like this one, so this counts as unchecked.", "Vertical affinities and the other thresholds have no check of their own."], "check_of_the_search": "120 of these molecules, of up to 25 atoms, were drawn at random and calculated again from other starts, with twice the search. Of 63 main-group ones, 59 kept their ionisation energies and adiabatic affinity within 0.05 eV (about 0.5% of an ionisation energy), and in 1 a value changed by over 0.2 eV or only one search found the ion. Of 57 with a transition metal, 54 kept their ionisation energies and adiabatic affinity within 0.05 eV (about 0.5% of an ionisation energy), and in none a value changed by over 0.2 eV or only one search found the ion.", "check_in_a_second_code": "Psi4 1.11 repeated ωB97M-V's single points for 56 small molecules drawn at random, from its own first guess and with no search for the electronic state. Of 99 adiabatic ionisation energies and affinities, 88 agree within 0.02 eV (about 0.2% of an ionisation energy, or 1% of an affinity), and 9 differ by over 0.1 eV. In 8 of those Psi4's total energies are the higher, as they would be if it stopped in a higher state. The median difference is 0.3 meV. ", "doubts": ["Some of these results are doubtful; see the notes after them."], "ionisation": {"vertical_ionisation_energy": {"eV": {"ωB97M-V": 6.74, "PBE0-D3(BJ)": 6.72, "r²SCAN-D4": 6.76, "B2GP-PLYP-D3(BJ)": 7.0}, "agreement": "They agree on its sign, and span 0.28 eV (4% of ωB97M-V's).", "of_which_eV": {"spin–orbit": 0.0}}, "adiabatic_ionisation_energy": {"eV": {"ωB97M-V": 6.59, "PBE0-D3(BJ)": 6.62, "r²SCAN-D4": 6.73, "B2GP-PLYP-D3(BJ)": 6.9}, "agreement": "They agree on its sign, and span 0.31 eV (5% of ωB97M-V's).", "of_which_eV": {"zero-point": -0.04, "spin–orbit": 0.0}}, "the_ion's_relaxation_from_the_neutral's_structure_in_ωB97M-V_eV": -0.12, "the_orbital_that_is_emptied_in_ωB97M-V": {"percent_on": {"N 2p": 46, "C 2p": 45, "H 1s": 5}, "rms_radius_Å": 2.0, "without_that_electron_it_is_a": "doublet"}}, "attachment": {"adiabatic_electron_affinity": {"eV": {"ωB97M-V": -0.26, "PBE0-D3(BJ)": -0.18, "r²SCAN-D4": -0.12, "B2GP-PLYP-D3(BJ)": -0.5}, "agreement": "They agree on its sign, and span 0.38 eV (146% of ωB97M-V's).", "of_which_eV": {"zero-point": 0.1, "spin–orbit": 0.0}}, "anion's_vertical_detachment_energy": {"eV": {"ωB97M-V": 0.01, "PBE0-D3(BJ)": 0.09, "r²SCAN-D4": 0.11, "B2GP-PLYP-D3(BJ)": -0.24}, "agreement": "They disagree on its sign, and span 0.35 eV.", "of_which_eV": {"spin–orbit": 0.0}}, "the_extra_electron's_orbital_in_the_relaxed_anion_in_ωB97M-V": {"percent_on": {"C 2p": 62, "O 2p": 20, "Cu 3d": 4, "beyond the free atoms' filled and partly filled shells": 15}, "rms_radius_Å": 2.1, "without_that_electron_it_is_a": "singlet"}, "notes": ["At the neutral's structure, Cu(nacnac)(CO)⁻ isn't bound in these calculations, so no vertical affinity is given.", "In ωB97M-V the anion lies above the neutral and a free electron, so it's at best metastable."]}, "breaking": {"a_threshold_is": "The least energy that an electron has to bring, for two parts at rest in their lowest forms. An ion can appear later than that, since no barrier or rate of breaking is calculated, and attachment happens only at the molecule's resonances, which aren't calculated either. A negative threshold means that the step gives out energy. To break a bond into neutrals or an ion pair, an electron usually has to excite the molecule first, which can take several eV more than the energy given. Only the breaks that are listed were calculated, and another, such as one within a ligand or the loss of H2 or HX, may need less.", "breaks": [{"parts": [{"species": "Cu(CO)", "name": "carbonylcopper", "spins": {"Cu(CO)": "doublet", "Cu(CO)⁺": "singlet", "Cu(CO)⁻": "singlet"}, "in_ωB97M-V_eV": {"adiabatic ionisation energy": 6.44, "adiabatic electron affinity, to Cu(CO)⁻ (as loosely held pieces)": 0.82}, "notes": ["Cu(CO)⁻ has 1 stretched or broken Cu–C bond (3.70 Å). Without the long bond, its pieces are Cu (Hirshfeld charge -0.89) and CO (Hirshfeld charge -0.11)."]}, {"species": "nacnac", "name": "the neutral radical of the N,N'-dimethyl-2,4-pentanediiminato ligand", "spins": {"nacnac": "doublet", "nacnac⁺": "singlet", "nacnac⁻": "singlet"}, "in_ωB97M-V_eV": {"adiabatic ionisation energy, to nacnac⁺ (rearranged)": 4.39, "adiabatic electron affinity": 1.7}, "notes": ["nacnac⁺ has 1 new N–N contact at a bonding distance (1.36 Å).", "In the search's def2-SVP, the lowest form with the neutral's bonds is a singlet 3.6 eV higher, which may not be a minimum."]}], "thresholds": [{"bond dissociation energy at 0 K": "Cu(nacnac)(CO) → Cu(CO) + nacnac", "eV": {"ωB97M-V": 4.39, "PBE0-D3(BJ)": 4.31, "r²SCAN-D4": 4.58, "B2GP-PLYP-D3(BJ)": 4.95}, "agreement": "They agree on its sign, and span 0.64 eV (15% of ωB97M-V's).", "of_which_eV": {"zero-point": -0.18, "spin–orbit": 0.0}}, {"dissociative ionisation": "e⁻ + Cu(nacnac)(CO) → Cu(CO)⁺ + nacnac + 2 e⁻", "eV": {"ωB97M-V": 10.83, "PBE0-D3(BJ)": 11.05, "r²SCAN-D4": 11.66, "B2GP-PLYP-D3(BJ)": 11.52}, "agreement": "They agree on its sign, and span 0.83 eV (8% of ωB97M-V's).", "of_which_eV": {"zero-point": -0.14, "spin–orbit": 0.0}, "dissociation_energy_of_Cu(nacnac)(CO)⁺_into_these_in_ωB97M-V_eV": 4.24}, {"dissociative ionisation": "e⁻ + Cu(nacnac)(CO) → Cu(CO) + nacnac⁺ (rearranged) + 2 e⁻", "eV": {"ωB97M-V": 8.79, "PBE0-D3(BJ)": 8.64, "r²SCAN-D4": 9.14, "B2GP-PLYP-D3(BJ)": 9.21}, "agreement": "They agree on its sign, and span 0.57 eV (6% of ωB97M-V's).", "of_which_eV": {"zero-point": 0.0, "spin–orbit": 0.0}, "dissociation_energy_of_Cu(nacnac)(CO)⁺_into_these_in_ωB97M-V_eV": 2.2}, {"dissociative attachment": "e⁻ + Cu(nacnac)(CO) → Cu(CO)⁻ (as loosely held pieces) + nacnac", "eV": {"ωB97M-V": 3.57, "PBE0-D3(BJ)": 3.66, "r²SCAN-D4": 4.15, "B2GP-PLYP-D3(BJ)": 4.28}, "agreement": "They agree on its sign, and span 0.71 eV (20% of ωB97M-V's).", "of_which_eV": {"zero-point": -0.2, "spin–orbit": 0.0}, "dissociation_energy_of_Cu(nacnac)(CO)⁻_into_these_in_ωB97M-V_eV": 3.31}, {"dissociative attachment": "e⁻ + Cu(nacnac)(CO) → Cu(CO) + nacnac⁻", "eV": {"ωB97M-V": 2.69, "PBE0-D3(BJ)": 2.66, "r²SCAN-D4": 2.92, "B2GP-PLYP-D3(BJ)": 3.1}, "agreement": "They agree on its sign, and span 0.44 eV (16% of ωB97M-V's).", "of_which_eV": {"zero-point": -0.2, "spin–orbit": 0.0}, "dissociation_energy_of_Cu(nacnac)(CO)⁻_into_these_in_ωB97M-V_eV": 2.43}, {"ion pair": "e⁻ + Cu(nacnac)(CO) → Cu(CO)⁻ (as loosely held pieces) + nacnac⁺ (rearranged) + e⁻", "eV": {"ωB97M-V": 7.97, "PBE0-D3(BJ)": 7.99, "r²SCAN-D4": 8.7, "B2GP-PLYP-D3(BJ)": 8.53}, "agreement": "They agree on its sign, and span 0.73 eV (9% of ωB97M-V's).", "of_which_eV": {"zero-point": -0.01, "spin–orbit": 0.0}}]}, {"parts": [{"species": "Cu(nacnac)", "name": "(N,N'-dimethyl-2,4-pentanediiminato)copper", "spins": {"Cu(nacnac)": "singlet", "Cu(nacnac)⁺": "doublet"}, "in_ωB97M-V_eV": {"adiabatic ionisation energy": 6.65}, "notes": ["The lowest form found of Cu(nacnac)⁻ doesn't hold its electron in ωB97M-V."]}, {"species": "CO", "name": "carbon monoxide", "spins": {"CO": "singlet", "CO⁺": "doublet"}, "in_ωB97M-V_eV": {"adiabatic ionisation energy": 14.21}, "notes": ["No form of CO⁻ was found that holds its electron and lies less than 1 eV above CO, in ωB97X-D3(BJ) and without zero-point energy."]}], "thresholds": [{"bond dissociation energy at 0 K": "Cu(nacnac)(CO) → Cu(nacnac) + CO", "eV": {"ωB97M-V": 1.21, "PBE0-D3(BJ)": 1.45, "r²SCAN-D4": 1.84, "B2GP-PLYP-D3(BJ)": 1.56}, "agreement": "They agree on its sign, and span 0.63 eV (52% of ωB97M-V's).", "of_which_eV": {"zero-point": -0.08, "spin–orbit": 0.0}}, {"dissociative ionisation": "e⁻ + Cu(nacnac)(CO) → Cu(nacnac)⁺ + CO + 2 e⁻", "eV": {"ωB97M-V": 7.86, "PBE0-D3(BJ)": 8.07, "r²SCAN-D4": 8.49, "B2GP-PLYP-D3(BJ)": 8.42}, "agreement": "They agree on its sign, and span 0.63 eV (8% of ωB97M-V's).", "of_which_eV": {"zero-point": -0.12, "spin–orbit": 0.0}, "dissociation_energy_of_Cu(nacnac)(CO)⁺_into_these_in_ωB97M-V_eV": 1.27}, {"dissociative ionisation": "e⁻ + Cu(nacnac)(CO) → Cu(nacnac) + CO⁺ + 2 e⁻", "eV": {"ωB97M-V": 15.42, "PBE0-D3(BJ)": 15.43, "r²SCAN-D4": 15.67, "B2GP-PLYP-D3(BJ)": 15.58}, "agreement": "They agree on its sign, and span 0.25 eV (2% of ωB97M-V's).", "of_which_eV": {"zero-point": -0.08, "spin–orbit": 0.0}, "dissociation_energy_of_Cu(nacnac)(CO)⁺_into_these_in_ωB97M-V_eV": 8.84}]}], "notes": ["In ωB97M-V the lowest dissociative ionisation here is e⁻ + Cu(nacnac)(CO) → Cu(nacnac)⁺ + CO + 2 e⁻, at 7.86 eV. It's the lowest in the other methods too.", "In ωB97M-V the lowest dissociative attachment here is e⁻ + Cu(nacnac)(CO) → Cu(CO) + nacnac⁻, at 2.69 eV. It's the lowest in the other methods too."]}, "structures": [{"species": "Cu(nacnac)(CO)", "spin": "singlet", "in_ωB97X-D3(BJ)": {"parts": [{"part": "Cu", "count": 1, "Hirshfeld_charge_e": 0.39}, {"part": "nacnac", "count": 1, "distances_Å": {"Cu–N": [1.933, 1.933]}, "Hirshfeld_charge_e": -0.33}, {"part": "CO", "count": 1, "distances_Å": {"Cu–C": 1.815}, "Hirshfeld_charge_e": -0.06}], "angles_degrees": {"C–Cu–N": [129, 130], "N–Cu–N": [101]}, "zero_point_energy_eV": 5.527, "atoms_Å": "Cu 0.000 0.000 0.000; C 3.002 -0.052 3.028; C 1.682 -0.117 2.284; N 1.668 0.074 0.974; C 2.931 0.342 0.296; C 0.538 -0.386 3.066; C -0.813 -0.508 2.672; C -1.808 -0.805 3.777; N -1.246 -0.381 1.428; C -2.673 -0.534 1.169; H 3.708 -0.804 2.643; H 3.478 0.933 2.898; H 2.861 -0.228 4.102; H 2.745 0.475 -0.778; H 3.653 -0.487 0.407; H 3.422 1.260 0.664; H 0.725 -0.518 4.132; H -2.339 -1.750 3.584; H -2.572 -0.014 3.841; H -1.309 -0.881 4.751; H -3.283 0.212 1.709; H -2.863 -0.402 0.096; H -3.048 -1.534 1.451; C -0.309 0.229 -1.774; O -0.501 0.374 -2.885"}}, {"species": "Cu(nacnac)(CO)⁺", "spin": "doublet", "⟨S²⟩_in_ωB97M-V": 0.79, "starts_relaxed": {"by the learned potential": 22, "by DFT": 2}, "in_ωB97X-D3(BJ)": {"parts": [{"part": "Cu", "count": 1, "Hirshfeld_charge_e": 0.42, "Hirshfeld_spin": 0.03}, {"part": "nacnac", "count": 1, "distances_Å": {"Cu–N": [1.991, 1.991]}, "Hirshfeld_charge_e": 0.51, "Hirshfeld_spin": 0.96}, {"part": "CO", "count": 1, "distances_Å": {"Cu–C": 1.862}, "Hirshfeld_charge_e": 0.07, "Hirshfeld_spin": 0.0}], "angles_degrees": {"C–Cu–N": [131], "N–Cu–N": [99]}, "zero_point_energy_eV": 5.487, "atoms_Å": "Cu 0.000 0.000 0.000; C 3.034 -0.046 3.095; C 1.734 -0.110 2.330; N 1.697 0.063 1.040; C 2.952 0.322 0.337; C 0.541 -0.374 3.102; C -0.849 -0.513 2.732; C -1.820 -0.803 3.851; N -1.250 -0.396 1.498; C -2.674 -0.554 1.212; H 3.737 -0.809 2.726; H 3.515 0.934 2.958; H 2.882 -0.209 4.169; H 2.757 0.436 -0.736; H 3.662 -0.508 0.480; H 3.427 1.244 0.709; H 0.726 -0.495 4.171; H -2.342 -1.756 3.672; H -2.589 -0.018 3.909; H -1.315 -0.865 4.822; H -3.269 0.200 1.752; H -2.850 -0.436 0.137; H -3.029 -1.551 1.521; C -0.317 0.247 -1.818; O -0.507 0.398 -2.919"}}, {"species": "Cu(nacnac)(CO)⁻", "spin": "doublet", "⟨S²⟩_in_ωB97M-V": 0.75, "starts_relaxed": {"by the learned potential": 18, "by DFT": 2}, "in_ωB97X-D3(BJ)": {"parts": [{"part": "Cu", "count": 1, "Hirshfeld_charge_e": 0.25, "Hirshfeld_spin": 0.2}, {"part": "nacnac", "count": 1, "distances_Å": {"Cu–N": [2.008, 2.01]}, "Hirshfeld_charge_e": -0.63, "Hirshfeld_spin": 0.06}, {"part": "CO", "count": 1, "distances_Å": {"Cu–C": 1.839}, "Hirshfeld_charge_e": -0.61, "Hirshfeld_spin": 0.73}], "angles_degrees": {"C–Cu–N": [132], "N–Cu–N": [95]}, "zero_point_energy_eV": 5.43, "atoms_Å": "Cu 0.000 0.000 0.000; C 3.027 -0.090 3.143; C 1.702 -0.147 2.393; N 1.682 0.047 1.096; C 2.931 0.312 0.404; C 0.556 -0.416 3.188; C -0.801 -0.530 2.781; C -1.801 -0.828 3.890; N -1.222 -0.396 1.546; C -2.640 -0.539 1.267; H 3.732 -0.844 2.755; H 3.508 0.894 3.017; H 2.884 -0.271 4.217; H 2.720 0.446 -0.665; H 3.658 -0.519 0.500; H 3.434 1.232 0.764; H 0.742 -0.554 4.256; H -2.337 -1.772 3.694; H -2.563 -0.034 3.958; H -1.300 -0.911 4.864; H -3.260 0.209 1.800; H -2.803 -0.397 0.190; H -3.031 -1.541 1.535; C -0.320 0.247 -1.794; O -0.528 0.396 -2.963"}}], "notes_on_the_results": {"doubts": ["In the reference determinant of B2GP-PLYP-D3(BJ), Cu(nacnac)(CO)⁺ is a mixture of spins (⟨S²⟩ is 0.91, against 0.75 for a pure doublet), which makes B2GP-PLYP-D3(BJ) less sure.", "The methods disagree on the spin of Cu(CO)⁻: the triplet is lower in r²SCAN-D4, by up to 0.06 eV. The relaxed Cu(CO)⁻ is taken as the singlet in every method.", "In the reference determinant of B2GP-PLYP-D3(BJ), nacnac is a mixture of spins (⟨S²⟩ is 0.94, against 0.75 for a pure doublet), which makes B2GP-PLYP-D3(BJ) less sure.", "In the reference determinant of B2GP-PLYP-D3(BJ), Cu(nacnac)⁺ is a mixture of spins (⟨S²⟩ is 0.91, against 0.75 for a pure doublet), which makes B2GP-PLYP-D3(BJ) less sure.", "In the reference determinant of B2GP-PLYP-D3(BJ), Cu(nacnac)(CO)⁺ at the neutral's structure is a mixture of spins (⟨S²⟩ is 0.94, against 0.75 for a pure doublet), which makes B2GP-PLYP-D3(BJ) less sure.", "Cu(nacnac)(CO)⁻ holds its electron so weakly that more diffuse functions might bind it markedly more."]}, "run_times": ["ωB97X-D3(BJ) relaxations of a neutral species, with its vibrations, and its single points in four functionals and with spin–orbit coupling, and its ions at that structure, its Hartree–Fock orbitals and its dipole in small fields, in PySCF, 2 runs (23 to 25 atoms): 1,128 to 1,766 s each on 16 vCPUs (AMD EPYC).", "search over the ions' shapes, conformers and spins, with the learned potential OrbMol-v2, 4 runs (3 to 25 atoms): 24 to 385 s each on 4 vCPUs (AMD EPYC).", "ωB97X-D3(BJ) relaxations of a cation, with its vibrations, and its single points in four functionals and with spin–orbit coupling, in PySCF, 2 runs (23 to 25 atoms): 1,059 to 1,776 s each on 16 vCPUs (AMD EPYC).", "ωB97X-D3(BJ) relaxations of an anion, with its vibrations, and its single points in four functionals and with spin–orbit coupling, in PySCF (25 atoms): 2,288 s on 16 vCPUs (AMD EPYC).", "search over shapes, conformers and spins, with the learned potential OrbMol-v2 (3 atoms): 13 s on 4 vCPUs (AMD EPYC).", "ωB97X-D3(BJ) relaxations of a neutral species, with its vibrations, and its single points in four functionals and with spin–orbit coupling, and its ions at that structure, its Hartree–Fock orbitals and its dipole in small fields, in PySCF, 2 runs (2 to 3 atoms): 21 to 272 s each on 4 vCPUs (AMD EPYC).", "ωB97X-D3(BJ) relaxations of a cation, with its vibrations, and its single points in four functionals and with spin–orbit coupling, in PySCF, 2 runs (2 to 3 atoms): 26 to 78 s each on 4 vCPUs (AMD EPYC).", "ωB97X-D3(BJ) relaxations of an anion, with its vibrations, and its single points in four functionals and with spin–orbit coupling, in PySCF (3 atoms): 272 s on 4 vCPUs (Intel Xeon).", "ωB97X-D3(BJ) relaxations of a neutral species, with its vibrations, and its single points in four functionals and with spin–orbit coupling, and its ions at that structure, its Hartree–Fock orbitals and its dipole in small fields, in PySCF (22 atoms): 1,547 s on 8 vCPUs (AMD EPYC).", "ωB97X-D3(BJ) relaxations of a cation, with its vibrations, and its single points in four functionals and with spin–orbit coupling, in PySCF (22 atoms): 863 s on 8 vCPUs (AMD EPYC).", "ωB97X-D3(BJ) relaxations of an anion, with its vibrations, and its single points in four functionals and with spin–orbit coupling, in PySCF (22 atoms): 1,187 s on 8 vCPUs (AMD EPYC).", "ωB97X-D3(BJ) relaxations of an anion, in PySCF (23 atoms): 1,493 s on 16 vCPUs (AMD EPYC).", "ωB97X-D3(BJ) relaxations of an anion, in PySCF (2 atoms): 14 s on 4 vCPUs (AMD EPYC)."]}